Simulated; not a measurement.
{"series": "on α-cristobalite SiO₂(101) with 4.9 single silanols per nm²: first MMe₃ binds at O–H and loses Me as CH₄; and in this step NH₃ replaces the grafted group's Me with NH₂, releasing CH₄", "what_changes": "the central atom M", "about": "These values are gathered from the members' own records, and the series may have further members that aren't given here. A pair of members is compared in the methods that have both. The methods disagree on it if two put it in opposite orders, each by more than any stated margin, and it's otherwise too close to tell if one is within that margin. Signs are counted likewise. A percentage is null where the mean size is within the margin. Agreement between methods doesn't show that they're right.", "quantities": [{"quantity": "the barrier from the lowest earlier minimum on the surface to the saddle, in eV", "methods_and_checks": ["Plane-wave PAW DFT on slabs in the DFT code, with no zero-point terms. A learned potential proposed the structures, r²SCAN+rVV10 converged them, and any other method is a single point on those. This sort of step missed our check against measurements. Against 4 measured apparent activation energies, of silanes with silica's OH and of water with Al–CH₃, with zero-point terms added, r²SCAN+rVV10 was off by 0.27 eV on average (31% of their mean size), and too low in 2. On the same structures the error was 0.26 eV (30%) in HSE06-D3(BJ), 0.28 eV (33%) in rev-vdW-DF2, 0.48 eV (56%) in RPBE. Of 5 differences over 0.3 eV between those cases, r²SCAN+rVV10 had the right sign in 3, and was off by 0.45 eV (55%) on average. One reference was measured in supercritical CO₂, and one is our slope through two measured rates. No barrier of a metal precursor, or on a nitride, was checked. As a rough test of energies, one molecule's ligand exchanges in r²SCAN+rVV10 released this share of a whole cycle's measured heat, which includes the film's condensation: 72% for Al₂O₃. RPBE has no dispersion term, so can put a state that dispersion binds, as it does a large adsorbed molecule, far too high. The methods' agreement is therefore also counted without it. A value “on a cluster” is a hybrid's on the slab, corrected to the named method on a cluster that is cut from it, and so isn't independent of that hybrid's."], "members": [{"member": "Al", "note": "Its own record lists a doubt.", "r²SCAN+rVV10": 0.84, "CCSD(T) on a cluster": 1.08, "HSE06-D3(BJ)": 0.94, "rev-vdW-DF2": 0.83, "RPBE": 1.0, "ωB97M-V": 1.04}, {"member": "Ga", "r²SCAN+rVV10": 1.27, "CCSD(T) on a cluster": 1.53, "HSE06-D3(BJ)": 1.38, "rev-vdW-DF2": 1.24, "RPBE": 1.42, "ωB97M-V": 1.49}, {"member": "In", "r²SCAN+rVV10": 1.04, "CCSD(T) on a cluster": 1.33, "HSE06-D3(BJ)": 1.22, "rev-vdW-DF2": 1.11, "RPBE": 1.29, "ωB97M-V": 1.25}], "agreement": {"margin": 0.03, "all methods but CCSD(T) on a cluster and RPBE": {"on_each_member's_sign": {"agree": 3, "disagree": 0}, "on_each_pair's_order": {"agree": 3, "disagree": 0}}, "all methods": {"on_each_member's_sign": {"agree": 3, "disagree": 0}, "on_each_pair's_order": {"agree": 3, "disagree": 0}}, "HSE06-D3(BJ) against r²SCAN+rVV10": {"on_each_member's_sign": {"agree": 3, "disagree": 0}, "on_each_pair's_order": {"agree": 3, "disagree": 0}, "mean_difference": 0.13, "mean_absolute_difference_as_percent_of_the_mean_size": 12.4, "mean_absolute_difference_in_changes_between_members_as_percent_of_their_mean_size": 18.6}, "rev-vdW-DF2 against r²SCAN+rVV10": {"on_each_member's_sign": {"agree": 3, "disagree": 0}, "on_each_pair's_order": {"agree": 3, "disagree": 0}, "mean_difference": 0.01, "mean_absolute_difference_as_percent_of_the_mean_size": 3.5, "mean_absolute_difference_in_changes_between_members_as_percent_of_their_mean_size": 23.3}, "ωB97M-V against r²SCAN+rVV10": {"on_each_member's_sign": {"agree": 3, "disagree": 0}, "on_each_pair's_order": {"agree": 3, "disagree": 0}, "mean_difference": 0.21, "mean_absolute_difference_as_percent_of_the_mean_size": 20.0, "mean_absolute_difference_in_changes_between_members_as_percent_of_their_mean_size": 4.7}, "CCSD(T) on a cluster against r²SCAN+rVV10": {"on_each_member's_sign": {"agree": 3, "disagree": 0}, "on_each_pair's_order": {"agree": 3, "disagree": 0}, "mean_difference": 0.263, "mean_absolute_difference_as_percent_of_the_mean_size": 25.1, "mean_absolute_difference_in_changes_between_members_as_percent_of_their_mean_size": 11.6}, "RPBE against r²SCAN+rVV10": {"on_each_member's_sign": {"agree": 3, "disagree": 0}, "on_each_pair's_order": {"agree": 3, "disagree": 0}, "mean_difference": 0.187, "mean_absolute_difference_as_percent_of_the_mean_size": 17.8, "mean_absolute_difference_in_changes_between_members_as_percent_of_their_mean_size": 23.3}}}, {"quantity": "the largest rise on the whole way from the reactants to the products, any desorption included, in eV", "methods_and_checks": ["Plane-wave PAW DFT on slabs in the DFT code, with no zero-point terms. A learned potential proposed the structures, r²SCAN+rVV10 converged them, and any other method is a single point on those. This sort of step missed our check against measurements. Against 4 measured apparent activation energies, of silanes with silica's OH and of water with Al–CH₃, with zero-point terms added, r²SCAN+rVV10 was off by 0.27 eV on average (31% of their mean size), and too low in 2. On the same structures the error was 0.26 eV (30%) in HSE06-D3(BJ), 0.28 eV (33%) in rev-vdW-DF2, 0.48 eV (56%) in RPBE. Of 5 differences over 0.3 eV between those cases, r²SCAN+rVV10 had the right sign in 3, and was off by 0.45 eV (55%) on average. One reference was measured in supercritical CO₂, and one is our slope through two measured rates. No barrier of a metal precursor, or on a nitride, was checked. As a rough test of energies, one molecule's ligand exchanges in r²SCAN+rVV10 released this share of a whole cycle's measured heat, which includes the film's condensation: 72% for Al₂O₃. RPBE has no dispersion term, so can put a state that dispersion binds, as it does a large adsorbed molecule, far too high. The methods' agreement is therefore also counted without it. A value “on a cluster” is a hybrid's on the slab, corrected to the named method on a cluster that is cut from it, and so isn't independent of that hybrid's."], "members": [{"member": "Al", "note": "Its own record lists a doubt.", "r²SCAN+rVV10": 0.84, "CCSD(T) on a cluster": 1.08, "HSE06-D3(BJ)": 0.94, "rev-vdW-DF2": 0.83, "RPBE": 1.0, "ωB97M-V": 1.04}, {"member": "Ga", "r²SCAN+rVV10": 1.27, "CCSD(T) on a cluster": 1.53, "HSE06-D3(BJ)": 1.38, "rev-vdW-DF2": 1.24, "RPBE": 1.42, "ωB97M-V": 1.49}, {"member": "In", "r²SCAN+rVV10": 1.04, "CCSD(T) on a cluster": 1.33, "HSE06-D3(BJ)": 1.22, "rev-vdW-DF2": 1.11, "RPBE": 1.29, "ωB97M-V": 1.25}], "agreement": {"margin": 0.03, "all methods but CCSD(T) on a cluster and RPBE": {"on_each_member's_sign": {"agree": 3, "disagree": 0}, "on_each_pair's_order": {"agree": 3, "disagree": 0}}, "all methods": {"on_each_member's_sign": {"agree": 3, "disagree": 0}, "on_each_pair's_order": {"agree": 3, "disagree": 0}}, "HSE06-D3(BJ) against r²SCAN+rVV10": {"on_each_member's_sign": {"agree": 3, "disagree": 0}, "on_each_pair's_order": {"agree": 3, "disagree": 0}, "mean_difference": 0.13, "mean_absolute_difference_as_percent_of_the_mean_size": 12.4, "mean_absolute_difference_in_changes_between_members_as_percent_of_their_mean_size": 18.6}, "rev-vdW-DF2 against r²SCAN+rVV10": {"on_each_member's_sign": {"agree": 3, "disagree": 0}, "on_each_pair's_order": {"agree": 3, "disagree": 0}, "mean_difference": 0.01, "mean_absolute_difference_as_percent_of_the_mean_size": 3.5, "mean_absolute_difference_in_changes_between_members_as_percent_of_their_mean_size": 23.3}, "ωB97M-V against r²SCAN+rVV10": {"on_each_member's_sign": {"agree": 3, "disagree": 0}, "on_each_pair's_order": {"agree": 3, "disagree": 0}, "mean_difference": 0.21, "mean_absolute_difference_as_percent_of_the_mean_size": 20.0, "mean_absolute_difference_in_changes_between_members_as_percent_of_their_mean_size": 4.7}, "CCSD(T) on a cluster against r²SCAN+rVV10": {"on_each_member's_sign": {"agree": 3, "disagree": 0}, "on_each_pair's_order": {"agree": 3, "disagree": 0}, "mean_difference": 0.263, "mean_absolute_difference_as_percent_of_the_mean_size": 25.1, "mean_absolute_difference_in_changes_between_members_as_percent_of_their_mean_size": 11.6}, "RPBE against r²SCAN+rVV10": {"on_each_member's_sign": {"agree": 3, "disagree": 0}, "on_each_pair's_order": {"agree": 3, "disagree": 0}, "mean_difference": 0.187, "mean_absolute_difference_as_percent_of_the_mean_size": 17.8, "mean_absolute_difference_in_changes_between_members_as_percent_of_their_mean_size": 23.3}}}, {"quantity": "the saddle's energy from the gas, in eV", "methods_and_checks": ["Plane-wave PAW DFT on slabs in the DFT code, with no zero-point terms. A learned potential proposed the structures, r²SCAN+rVV10 converged them, and any other method is a single point on those. This sort of step missed our check against measurements. Against 4 measured apparent activation energies, of silanes with silica's OH and of water with Al–CH₃, with zero-point terms added, r²SCAN+rVV10 was off by 0.27 eV on average (31% of their mean size), and too low in 2. On the same structures the error was 0.26 eV (30%) in HSE06-D3(BJ), 0.28 eV (33%) in rev-vdW-DF2, 0.48 eV (56%) in RPBE. Of 5 differences over 0.3 eV between those cases, r²SCAN+rVV10 had the right sign in 3, and was off by 0.45 eV (55%) on average. One reference was measured in supercritical CO₂, and one is our slope through two measured rates. No barrier of a metal precursor, or on a nitride, was checked. As a rough test of energies, one molecule's ligand exchanges in r²SCAN+rVV10 released this share of a whole cycle's measured heat, which includes the film's condensation: 72% for Al₂O₃. RPBE has no dispersion term, so can put a state that dispersion binds, as it does a large adsorbed molecule, far too high. The methods' agreement is therefore also counted without it. A value “on a cluster” is a hybrid's on the slab, corrected to the named method on a cluster that is cut from it, and so isn't independent of that hybrid's."], "members": [{"member": "Al", "note": "Its own record lists a doubt.", "r²SCAN+rVV10": -0.16, "CCSD(T) on a cluster": 0.1, "HSE06-D3(BJ)": -0.1, "rev-vdW-DF2": -0.14, "RPBE": 0.18, "ωB97M-V": 0.08}, {"member": "Ga", "r²SCAN+rVV10": 0.25, "CCSD(T) on a cluster": 0.52, "HSE06-D3(BJ)": 0.32, "rev-vdW-DF2": 0.28, "RPBE": 0.68, "ωB97M-V": 0.52}, {"member": "In", "r²SCAN+rVV10": 0.2, "CCSD(T) on a cluster": 0.48, "HSE06-D3(BJ)": 0.34, "rev-vdW-DF2": 0.33, "RPBE": 0.71, "ωB97M-V": 0.43}], "agreement": {"margin": 0.03, "all methods but CCSD(T) on a cluster and RPBE": {"on_each_member's_sign": {"agree": 2, "disagree": 1}, "on_each_pair's_order": {"agree": 2, "disagree": 1}}, "all methods": {"on_each_member's_sign": {"agree": 2, "disagree": 1}, "on_each_pair's_order": {"agree": 2, "disagree": 1}}, "HSE06-D3(BJ) against r²SCAN+rVV10": {"on_each_member's_sign": {"agree": 3, "disagree": 0}, "on_each_pair's_order": {"agree": 2, "disagree": 0, "too_close_to_tell": 1}, "mean_difference": 0.09, "mean_absolute_difference_as_percent_of_the_mean_size": 44.3, "mean_absolute_difference_in_changes_between_members_as_percent_of_their_mean_size": 19.5}, "rev-vdW-DF2 against r²SCAN+rVV10": {"on_each_member's_sign": {"agree": 3, "disagree": 0}, "on_each_pair's_order": {"agree": 2, "disagree": 1}, "mean_difference": 0.06, "mean_absolute_difference_as_percent_of_the_mean_size": 29.5, "mean_absolute_difference_in_changes_between_members_as_percent_of_their_mean_size": 26.8}, "ωB97M-V against r²SCAN+rVV10": {"on_each_member's_sign": {"agree": 2, "disagree": 1}, "on_each_pair's_order": {"agree": 3, "disagree": 0}, "mean_difference": 0.247, "mean_absolute_difference_as_percent_of_the_mean_size": 121.3, "mean_absolute_difference_in_changes_between_members_as_percent_of_their_mean_size": 9.8}, "CCSD(T) on a cluster against r²SCAN+rVV10": {"on_each_member's_sign": {"agree": 2, "disagree": 1}, "on_each_pair's_order": {"agree": 3, "disagree": 0}, "mean_difference": 0.27, "mean_absolute_difference_as_percent_of_the_mean_size": 132.8, "mean_absolute_difference_in_changes_between_members_as_percent_of_their_mean_size": 4.9}, "RPBE against r²SCAN+rVV10": {"on_each_member's_sign": {"agree": 2, "disagree": 1}, "on_each_pair's_order": {"agree": 2, "disagree": 0, "too_close_to_tell": 1}, "mean_difference": 0.427, "mean_absolute_difference_as_percent_of_the_mean_size": 209.8, "mean_absolute_difference_in_changes_between_members_as_percent_of_their_mean_size": 41.5}}}, {"quantity": "the adsorption energy, in eV", "methods_and_checks": ["Plane-wave PAW DFT on slabs in the DFT code, with no zero-point terms. A learned potential proposed the structures, r²SCAN+rVV10 converged them, and any other method is a single point on those. This sort of step missed our check against measurements. Against 4 measured apparent activation energies, of silanes with silica's OH and of water with Al–CH₃, with zero-point terms added, r²SCAN+rVV10 was off by 0.27 eV on average (31% of their mean size), and too low in 2. On the same structures the error was 0.26 eV (30%) in HSE06-D3(BJ), 0.28 eV (33%) in rev-vdW-DF2, 0.48 eV (56%) in RPBE. Of 5 differences over 0.3 eV between those cases, r²SCAN+rVV10 had the right sign in 3, and was off by 0.45 eV (55%) on average. One reference was measured in supercritical CO₂, and one is our slope through two measured rates. No barrier of a metal precursor, or on a nitride, was checked. As a rough test of energies, one molecule's ligand exchanges in r²SCAN+rVV10 released this share of a whole cycle's measured heat, which includes the film's condensation: 72% for Al₂O₃. RPBE has no dispersion term, so can put a state that dispersion binds, as it does a large adsorbed molecule, far too high. The methods' agreement is therefore also counted without it. A value “on a cluster” is a hybrid's on the slab, corrected to the named method on a cluster that is cut from it, and so isn't independent of that hybrid's."], "members": [{"member": "Al", "note": "Its own record lists a doubt. In its adsorbed state a bond of the surface's own has already changed.", "r²SCAN+rVV10": -0.99, "CCSD(T) on a cluster": -0.98, "HSE06-D3(BJ)": -1.05, "rev-vdW-DF2": -0.97, "RPBE": -0.82, "ωB97M-V": -0.96}, {"member": "Ga", "note": "In its adsorbed state a bond of the surface's own has already changed.", "r²SCAN+rVV10": -1.01, "CCSD(T) on a cluster": -1.01, "HSE06-D3(BJ)": -1.06, "rev-vdW-DF2": -0.95, "RPBE": -0.75, "ωB97M-V": -0.97}, {"member": "In", "note": "In its adsorbed state a bond of the surface's own has already changed.", "r²SCAN+rVV10": -0.84, "CCSD(T) on a cluster": -0.84, "HSE06-D3(BJ)": -0.88, "rev-vdW-DF2": -0.78, "RPBE": -0.58, "ωB97M-V": -0.82}], "agreement": {"margin": 0.03, "all methods but CCSD(T) on a cluster and RPBE": {"on_each_member's_sign": {"agree": 3, "disagree": 0}, "on_each_pair's_order": {"agree": 2, "disagree": 0, "too_close_to_tell": 1}}, "all methods": {"on_each_member's_sign": {"agree": 3, "disagree": 0}, "on_each_pair's_order": {"agree": 2, "disagree": 0, "too_close_to_tell": 1}}, "HSE06-D3(BJ) against r²SCAN+rVV10": {"on_each_member's_sign": {"agree": 3, "disagree": 0}, "on_each_pair's_order": {"agree": 2, "disagree": 0, "too_close_to_tell": 1}, "mean_difference": -0.05, "mean_absolute_difference_as_percent_of_the_mean_size": 5.3, "mean_absolute_difference_in_changes_between_members_as_percent_of_their_mean_size": 11.8}, "rev-vdW-DF2 against r²SCAN+rVV10": {"on_each_member's_sign": {"agree": 3, "disagree": 0}, "on_each_pair's_order": {"agree": 2, "disagree": 0, "too_close_to_tell": 1}, "mean_difference": 0.0467, "mean_absolute_difference_as_percent_of_the_mean_size": 4.9, "mean_absolute_difference_in_changes_between_members_as_percent_of_their_mean_size": 23.5}, "ωB97M-V against r²SCAN+rVV10": {"on_each_member's_sign": {"agree": 3, "disagree": 0}, "on_each_pair's_order": {"agree": 2, "disagree": 0, "too_close_to_tell": 1}, "mean_difference": 0.03, "mean_absolute_difference_as_percent_of_the_mean_size": 3.2, "mean_absolute_difference_in_changes_between_members_as_percent_of_their_mean_size": 11.8}, "CCSD(T) on a cluster against r²SCAN+rVV10": {"on_each_member's_sign": {"agree": 3, "disagree": 0}, "on_each_pair's_order": {"agree": 2, "disagree": 0, "too_close_to_tell": 1}, "mean_difference": 0.00333, "mean_absolute_difference_as_percent_of_the_mean_size": 0.4, "mean_absolute_difference_in_changes_between_members_as_percent_of_their_mean_size": 5.9}, "RPBE against r²SCAN+rVV10": {"on_each_member's_sign": {"agree": 3, "disagree": 0}, "on_each_pair's_order": {"agree": 2, "disagree": 0, "too_close_to_tell": 1}, "mean_difference": 0.23, "mean_absolute_difference_as_percent_of_the_mean_size": 24.3, "mean_absolute_difference_in_changes_between_members_as_percent_of_their_mean_size": 52.9}}}, {"quantity": "the reaction energy, in eV", "methods_and_checks": ["Plane-wave PAW DFT on slabs in the DFT code, with no zero-point terms. A learned potential proposed the structures, r²SCAN+rVV10 converged them, and any other method is a single point on those. This sort of step missed our check against measurements. Against 4 measured apparent activation energies, of silanes with silica's OH and of water with Al–CH₃, with zero-point terms added, r²SCAN+rVV10 was off by 0.27 eV on average (31% of their mean size), and too low in 2. On the same structures the error was 0.26 eV (30%) in HSE06-D3(BJ), 0.28 eV (33%) in rev-vdW-DF2, 0.48 eV (56%) in RPBE. Of 5 differences over 0.3 eV between those cases, r²SCAN+rVV10 had the right sign in 3, and was off by 0.45 eV (55%) on average. One reference was measured in supercritical CO₂, and one is our slope through two measured rates. No barrier of a metal precursor, or on a nitride, was checked. As a rough test of energies, one molecule's ligand exchanges in r²SCAN+rVV10 released this share of a whole cycle's measured heat, which includes the film's condensation: 72% for Al₂O₃. RPBE has no dispersion term, so can put a state that dispersion binds, as it does a large adsorbed molecule, far too high. The methods' agreement is therefore also counted without it. A value “on a cluster” is a hybrid's on the slab, corrected to the named method on a cluster that is cut from it, and so isn't independent of that hybrid's."], "members": [{"member": "Al", "note": "Its own record lists a doubt.", "r²SCAN+rVV10": -1.23, "HSE06-D3(BJ)": -1.17, "rev-vdW-DF2": -1.23, "RPBE": -1.17, "ωB97M-V": -1.14}, {"member": "Ga", "r²SCAN+rVV10": -0.81, "HSE06-D3(BJ)": -0.76, "rev-vdW-DF2": -0.76, "RPBE": -0.73, "ωB97M-V": -0.7}, {"member": "In", "r²SCAN+rVV10": -0.71, "HSE06-D3(BJ)": -0.64, "rev-vdW-DF2": -0.65, "RPBE": -0.64, "ωB97M-V": -0.58}], "agreement": {"margin": 0.03, "all methods but RPBE": {"on_each_member's_sign": {"agree": 3, "disagree": 0}, "on_each_pair's_order": {"agree": 3, "disagree": 0}}, "all methods": {"on_each_member's_sign": {"agree": 3, "disagree": 0}, "on_each_pair's_order": {"agree": 3, "disagree": 0}}, "HSE06-D3(BJ) against r²SCAN+rVV10": {"on_each_member's_sign": {"agree": 3, "disagree": 0}, "on_each_pair's_order": {"agree": 3, "disagree": 0}, "mean_difference": 0.06, "mean_absolute_difference_as_percent_of_the_mean_size": 6.5, "mean_absolute_difference_in_changes_between_members_as_percent_of_their_mean_size": 3.8}, "rev-vdW-DF2 against r²SCAN+rVV10": {"on_each_member's_sign": {"agree": 3, "disagree": 0}, "on_each_pair's_order": {"agree": 3, "disagree": 0}, "mean_difference": 0.0367, "mean_absolute_difference_as_percent_of_the_mean_size": 4.0, "mean_absolute_difference_in_changes_between_members_as_percent_of_their_mean_size": 11.5}, "ωB97M-V against r²SCAN+rVV10": {"on_each_member's_sign": {"agree": 3, "disagree": 0}, "on_each_pair's_order": {"agree": 3, "disagree": 0}, "mean_difference": 0.11, "mean_absolute_difference_as_percent_of_the_mean_size": 12.0, "mean_absolute_difference_in_changes_between_members_as_percent_of_their_mean_size": 7.7}, "RPBE against r²SCAN+rVV10": {"on_each_member's_sign": {"agree": 3, "disagree": 0}, "on_each_pair's_order": {"agree": 3, "disagree": 0}, "mean_difference": 0.07, "mean_absolute_difference_as_percent_of_the_mean_size": 7.6, "mean_absolute_difference_in_changes_between_members_as_percent_of_their_mean_size": 3.8}}}]}